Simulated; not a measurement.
{"material": "amorphous SiO₂/largely crystalline HfO₂ with an oxide layer of 75% B and 25% Li", "family": "dipole layers between amorphous silica and largely crystalline hafnia", "design": {"dopant": "Li", "codopant": "B", "share": 75}, "added_cations_1e14_per_cm2": {"B": 5.44, "Li": 1.81}, "method": "Learned potentials made this structure. NEP89 quenched the two films, and PET-MAD relaxed them, and then, with every mass set to 25 u, melted the middle of the stack at 5000 K, held it at 3200 K for 4.5 ps, cooled it to 1400 K in 9 ps and then to 100 K, and relaxed it. r²SCAN at 500 eV (PAW, Γ point, dipole correction) then relaxed it for up to 12 steps, towards 0.12 eV/Å. Atoms tagged 0 stayed where the potentials put them, and those tagged 2 moved as one body. The undoped stacks' and crystalline oxides' values were calculated beforehand in the DFT code, with the same PAW files. A threshold shift is the vacuum step of a blank, which is the same stack with a layer of HfO₂, less this stack's.", "check_against_measurements": "This method missed its check: for six elements, differences between mean shifts were 0.32 V off, where 0.25 was allowed and predicting no change gives 0.44. That supports a large change's direction, and not its size. The other quantities are unchecked. No measured shift was compared for B. No measured shift was compared for Li.", "limits": "There is no silicon channel, gate metal or fixed charge, and the layer was put at the interface by hand. The potentials have no explicit long-range electrostatics. PET-MAD's energies favour large dipoles more than r²SCAN's do, so it probably exaggerates differences between layers. The slab's free faces can set its gap. The melt's height is fixed by an assumed volume for each oxide, which the added thickness mostly repeats.", "note": "This is one small glass. Its step scatters from glass to glass by 0.6 to 1.2 V, depending on the layer, so only the mean of many is a prediction. A state's shares are as the DFT code divides it among the atoms, and another division would give other shares.", "zero_of_the_shifts": "The blank only adds HfO₂ to HfO₂, which should shift nothing, yet its vacuum step lies 0.26 ± 0.05 V from that of the stack with no layer, for an unknown cause. So the zero of these shifts is unsure by about that much, and those from the blank were mostly more negative than the measured ones.", "threshold_shift_of_all_cells_V": {"mean": -0.619, "standard_error": 0.096, "cells": 128, "mean_from_the_stack_with_no_layer": -0.355}, "r2SCAN": {"vacuum_step_hafnia_less_silica_eV": -0.787, "slab_gap_eV": 4.244, "highest_filled_state_shares": {"O": 0.96, "Si": 0.0, "Hf": 0.04, "B": 0.0, "Li": 0.0}, "lowest_empty_state_shares": {"O": 0.41, "Si": 0.0, "Hf": 0.59, "B": 0.0, "Li": 0.0}, "threshold_shift_V": -0.211, "largest_force_left_eV_per_angstrom": 0.148, "dopants": {"B": {"effective_coordination_number": 3.09, "oxygen_bond_angstrom": 1.386, "share_of_its_oxygens_on_Si": 0.0, "share_of_its_oxygens_on_Hf": 0.73}, "Li": {"effective_coordination_number": 2.38, "oxygen_bond_angstrom": 1.887, "share_of_its_oxygens_on_Si": 0.0, "share_of_its_oxygens_on_Hf": 0.5}}, "Si_O_Si_bridges": 48, "oxygens_on_one_Si": 1, "O_O_bonds": 0}, "structure_from_the_learned_potentials": {"cell_angstrom": [10.5, 10.5, 29.0], "elements": "O O Si Si Si Si O Si O O O Si O O O O O O O O Si Si Si Si O O O O O O O Si O O O O O O Si O Si O O O Si Si Si Si O O Si Si Si O O O Si O O O O O O Si Si Si O O O O O O Hf O O O Hf O Hf O O Hf Hf O Hf O O O O Hf O Hf Hf O O O O O O O O O O O O O O O O Hf O O Hf Hf O Hf O O O O Hf Hf Hf O Hf Hf Hf Hf O O O O O O Hf O O O O Hf Hf O O Hf O O B O Li B O O O B B B O O O B O Li", "tags": "010000111110011101010010010000100010011011011011111011111011000100110000112111222221222122211122112221212111111212222112121212211211222112112121111111111111111111", "positions_angstrom": [[1.488, 1.186, 7.276], [3.642, 1.521, 10.138], [5.208, 3.607, 6.62], [2.001, 6.512, 8.841], [0.108, 1.765, 7.97], [2.524, 10.424, 7.05], [0.335, 4.032, 11.348], [8.101, 1.363, 12.006], [3.634, 3.36, 12.051], [3.864, 0.688, 12.592], [6.98, 2.466, 12.415], [10.142, 4.735, 8.27], [2.964, 9.984, 8.568], [9.652, 9.109, 10.779], [4.698, 9.671, 10.613], [8.002, 0.186, 13.076], [0.076, 7.246, 5.476], [8.747, 8.076, 13.037], [6.92, 10.474, 6.488], [5.614, 9.378, 13.245], [5.449, 0.636, 6.822], [6.545, 5.991, 6.761], [4.175, 4.874, 11.864], [3.738, 6.014, 6.485], [5.057, 3.62, 8.236], [6.626, 3.897, 10.307], [7.717, 6.801, 6.005], [5.443, 2.107, 6.143], [2.614, 6.814, 5.652], [1.752, 9.341, 6.118], [2.234, 7.202, 10.272], [5.653, 4.68, 9.299], [9.348, 0.839, 7.461], [1.266, 7.563, 7.844], [7.158, 8.907, 11.336], [9.539, 5.99, 7.449], [3.376, 6.123, 8.07], [3.268, 8.55, 12.414], [9.514, 4.938, 11.025], [9.103, 8.836, 6.591], [4.383, 9.688, 12.203], [0.229, 1.862, 9.601], [10.342, 3.314, 7.49], [9.576, 1.971, 12.058], [6.877, 3.997, 11.901], [9.23, 7.217, 6.405], [3.21, 1.86, 11.659], [7.421, 9.161, 13.006], [4.479, 5.239, 10.302], [9.126, 4.49, 9.514], [0.318, 2.403, 11.142], [4.172, 0.146, 9.447], [2.352, 7.331, 11.877], [8.322, 4.693, 12.101], [9.77, 6.516, 11.02], [0.888, 7.751, 12.493], [9.866, 7.892, 11.867], [7.96, 9.428, 8.685], [1.619, 1.758, 11.821], [7.938, 0.742, 10.514], [6.523, 4.466, 6.194], [3.907, 4.44, 6.057], [3.986, 0.092, 6.302], [8.159, 9.639, 10.276], [1.427, 7.761, 6.228], [8.323, 10.082, 7.259], [5.655, 4.833, 12.596], [3.083, 5.957, 12.407], [5.176, 6.732, 6.294], [1.083, 5.178, 8.881], [6.45, 5.825, 8.412], [5.37, 0.556, 8.441], [7.641, 0.335, 18.658], [7.364, 2.894, 16.126], [7.582, 4.023, 21.702], [1.863, 4.782, 15.619], [4.071, 0.641, 19.378], [0.651, 5.941, 17.364], [7.583, 7.804, 23.081], [0.588, 6.558, 21.499], [4.083, 4.029, 21.711], [5.833, 5.14, 21.985], [4.081, 7.807, 23.086], [6.006, 7.994, 19.797], [5.833, 10.396, 21.993], [0.583, 4.028, 21.711], [9.332, 1.258, 23.473], [1.918, 0.4, 15.089], [2.332, 1.263, 23.481], [4.082, 2.559, 23.105], [5.833, 1.26, 23.471], [0.742, 6.274, 19.336], [7.838, 7.442, 19.566], [5.672, 4.898, 19.928], [2.333, 8.955, 23.517], [2.333, 3.708, 23.524], [7.539, 5.944, 18.243], [4.38, 6.408, 15.179], [9.329, 3.704, 23.523], [0.586, 9.282, 21.701], [4.075, 1.31, 21.518], [6.006, 8.028, 16.643], [2.331, 6.513, 23.464], [6.27, 0.282, 16.937], [7.581, 1.306, 21.516], [4.25, 0.955, 15.561], [9.897, 7.841, 19.454], [5.93, 0.184, 19.876], [7.682, 6.191, 15.661], [8.285, 8.021, 16.09], [3.554, 8.682, 15.372], [4.071, 6.558, 21.5], [5.44, 9.585, 15.573], [0.585, 7.805, 23.086], [5.835, 8.951, 23.513], [2.333, 10.401, 21.998], [7.583, 9.278, 21.694], [4.0, 9.459, 18.318], [1.96, 7.878, 19.387], [4.081, 9.282, 21.701], [1.421, 9.166, 15.89], [0.582, 2.558, 23.105], [4.184, 4.438, 18.905], [9.334, 6.508, 23.453], [0.567, 9.534, 19.376], [9.333, 5.139, 21.985], [2.332, 5.145, 21.99], [4.101, 7.806, 19.397], [10.138, 8.481, 15.557], [5.836, 3.705, 23.523], [4.08, 2.345, 18.388], [9.305, 10.418, 19.845], [5.831, 6.511, 23.451], [0.584, 1.31, 21.518], [7.583, 2.556, 23.101], [2.377, 5.078, 19.769], [2.233, 0.071, 19.953], [9.331, 8.949, 23.511], [2.65, 2.64, 15.505], [5.58, 2.272, 16.758], [9.334, 10.395, 21.994], [2.118, 7.07, 15.907], [7.581, 6.552, 21.497], [5.852, 6.036, 16.496], [8.07, 8.87, 17.961], [0.241, 3.023, 15.711], [1.483, 3.426, 15.611], [4.274, 6.364, 18.067], [10.395, 1.41, 16.533], [2.903, 1.31, 15.343], [8.719, 3.859, 17.889], [8.832, 1.479, 17.503], [0.865, 10.051, 17.51], [1.49, 5.852, 16.311], [3.442, 7.303, 15.439], [7.986, 2.653, 17.461], [5.064, 4.23, 17.009], [9.28, 5.35, 19.695], [6.855, 2.323, 18.38], [8.473, 4.956, 18.602], [7.302, 9.081, 14.741], [9.058, 3.987, 15.799]]}, "structure_after_r2SCAN": {"cell_angstrom": [10.5, 10.5, 29.0], "elements": "O O Si Si Si Si O Si O O O Si O O O O O O O O Si Si Si Si O O O O O O O Si O O O O O O Si O Si O O O Si Si Si Si O O Si Si Si O O O Si O O O O O O Si Si Si O O O O O O Hf O O O Hf O Hf O O Hf Hf O Hf O O O O Hf O Hf Hf O O O O O O O O O O O O O O O O Hf O O Hf Hf O Hf O O O O Hf Hf Hf O Hf Hf Hf Hf O O O O O O Hf O O O O Hf Hf O O Hf O O B O Li B O O O B B B O O O B O Li", "tags": "010000111110011101010010010000100010011011011011111011111011000100110000112111222221222122211122112221212111111212222112121212211211222112112121111111111111111111", "positions_angstrom": [[1.488, 1.186, 7.276], [3.65, 1.513, 10.145], [5.208, 3.607, 6.62], [2.001, 6.512, 8.841], [0.108, 1.765, 7.97], [2.524, 10.424, 7.05], [0.331, 3.861, 11.355], [8.112, 1.174, 12.098], [3.608, 3.336, 12.042], [3.984, 0.66, 12.579], [7.038, 2.36, 12.415], [10.142, 4.735, 8.27], [2.964, 9.984, 8.568], [9.713, 8.978, 10.763], [4.752, 9.658, 10.568], [7.925, -0.032, 13.139], [0.076, 7.246, 5.476], [8.801, 7.918, 13.002], [6.92, 10.474, 6.488], [5.634, 9.136, 13.123], [5.449, 0.636, 6.822], [6.545, 5.991, 6.761], [4.22, 4.82, 11.871], [3.738, 6.014, 6.485], [5.057, 3.62, 8.236], [6.627, 3.834, 10.272], [7.717, 6.801, 6.005], [5.443, 2.107, 6.143], [2.614, 6.814, 5.652], [1.752, 9.341, 6.118], [2.222, 7.18, 10.277], [5.653, 4.68, 9.299], [9.348, 0.839, 7.461], [1.266, 7.563, 7.844], [7.219, 8.687, 11.284], [9.539, 5.99, 7.449], [3.376, 6.123, 8.07], [3.244, 8.593, 12.321], [9.569, 4.832, 11.029], [9.103, 8.836, 6.591], [4.449, 9.643, 12.161], [0.212, 1.78, 9.608], [10.342, 3.314, 7.49], [9.611, 1.755, 12.126], [6.922, 3.881, 11.86], [9.23, 7.217, 6.405], [3.242, 1.811, 11.682], [7.37, 8.92, 12.982], [4.495, 5.226, 10.314], [9.137, 4.474, 9.51], [0.322, 2.236, 11.178], [4.172, 0.146, 9.447], [2.414, 7.313, 11.863], [8.353, 4.595, 12.065], [9.941, 6.386, 11.072], [0.965, 7.686, 12.584], [9.945, 7.784, 11.872], [7.96, 9.428, 8.685], [1.654, 1.626, 11.838], [7.948, 0.588, 10.596], [6.523, 4.466, 6.194], [3.907, 4.44, 6.057], [3.986, 0.092, 6.302], [8.198, 9.507, 10.283], [1.427, 7.761, 6.228], [8.323, 10.082, 7.259], [5.711, 4.723, 12.558], [3.173, 5.963, 12.416], [5.176, 6.732, 6.294], [1.083, 5.178, 8.881], [6.45, 5.825, 8.412], [5.37, 0.556, 8.441], [8.116, -0.7, 18.413], [7.759, 1.777, 15.741], [8.06, 2.8, 21.272], [1.832, 3.789, 14.858], [4.572, -0.492, 18.911], [1.119, 4.693, 16.971], [8.06, 6.581, 22.651], [1.065, 5.335, 21.069], [4.56, 2.806, 21.281], [6.311, 3.917, 21.555], [4.558, 6.584, 22.656], [6.43, 6.813, 19.447], [6.31, 9.173, 21.563], [1.06, 2.805, 21.281], [9.81, 0.036, 23.043], [2.126, -0.512, 14.826], [2.809, 0.04, 23.051], [4.56, 1.336, 22.675], [6.31, 0.038, 23.041], [1.183, 5.086, 18.921], [8.266, 6.281, 19.134], [6.204, 3.759, 19.516], [2.81, 7.733, 23.088], [2.81, 2.485, 23.094], [8.02, 4.818, 17.764], [4.51, 5.332, 14.928], [9.806, 2.481, 23.093], [1.063, 8.059, 21.271], [4.552, 0.087, 21.088], [6.268, 6.928, 16.412], [2.809, 5.29, 23.034], [6.42, -0.692, 16.938], [8.059, 0.083, 21.086], [4.407, 0.018, 15.478], [10.332, 6.675, 19.023], [6.356, -1.03, 19.504], [7.832, 5.303, 15.128], [8.368, 7.142, 15.644], [3.704, 7.623, 14.992], [4.548, 5.335, 21.07], [5.409, 8.591, 15.745], [1.062, 6.583, 22.656], [6.312, 7.728, 23.083], [2.81, 9.178, 21.568], [8.06, 8.055, 21.264], [4.443, 8.308, 17.738], [2.41, 6.689, 19.008], [4.558, 8.06, 21.271], [1.572, 8.122, 15.281], [1.06, 1.336, 22.675], [4.629, 3.33, 18.612], [9.811, 5.286, 23.023], [1.051, 8.33, 18.935], [9.81, 3.916, 21.555], [2.81, 3.923, 21.56], [4.535, 6.712, 19.028], [10.259, 7.443, 15.235], [6.313, 2.482, 23.094], [4.548, 1.298, 18.14], [9.818, 9.267, 19.437], [6.308, 5.288, 23.021], [1.062, 0.088, 21.088], [8.06, 1.334, 22.671], [2.793, 3.889, 19.398], [2.777, -1.177, 19.502], [9.809, 7.726, 23.081], [2.847, 1.741, 15.165], [6.003, 1.264, 16.461], [9.812, 9.172, 21.564], [2.206, 6.021, 15.357], [8.058, 5.329, 21.067], [6.108, 4.987, 16.087], [8.381, 7.827, 17.619], [0.423, 1.897, 15.156], [1.617, 2.41, 15.056], [4.657, 5.247, 17.773], [10.778, 0.337, 16.078], [3.1, 0.399, 15.117], [9.223, 2.746, 17.393], [9.23, 0.328, 17.088], [1.298, 8.771, 17.058], [1.669, 4.757, 15.75], [3.568, 6.247, 15.05], [8.442, 1.548, 17.069], [5.421, 3.166, 16.665], [9.734, 4.168, 19.252], [7.355, 1.317, 18.052], [8.95, 3.829, 18.126], [7.215, 8.464, 14.64], [9.323, 2.829, 15.275]]}, "run_times": ["melt and quench of 2 cells with the learned potential PET-MAD, 64 runs (162 atoms): 2,270 to 5,914 s each on 4 vCPUs (AMD EPYC, Intel Xeon).", "r²SCAN relaxation, 128 runs (162 atoms): 100 to 643 s each on 16 vCPUs (AMD EPYC, Intel Xeon).", "HSE06 single point, 4 runs (162 atoms): 391 to 588 s each on 16 vCPUs (AMD EPYC)."]}